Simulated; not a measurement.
{"formula": "RbNa2Fe3(P2O7)2Cl", "space_group": "C2/c", "property": "orbital make-up of the electronic states", "method": {"name": "r²SCAN+U (U = 2.5 eV on Fe), with Löwdin's projections of the states", "program": "our DFT code", "known_error": "In our tests on eleven compounds of Cr to Ni, VASP's U, which acts on other orbitals than our DFT code's, gave the d states 1 to 9 points more of the valence edge, in one made the lowest empty state another band's, and moved the d states' centre up by up to 0.4 eV and the anion's p down by up to 0.6 in the five where those were compared, while another choice of orbitals often changes a share by 10 to 60% of itself."}, "notes": ["Our DFT code projects the states on free atoms' orbitals, made orthogonal by Löwdin's method, and our own script averages over energy, so counts and shares are approximate.", "A shell's centre is the mean energy of the middle 80% of its filled states, over all its element's atoms, and its marks are the means around their 10% and 90% points. Its count includes its share of the bonds, so a formally empty shell has one too.", "Energies are from the valence-band top, and states are counted down to −12 eV, or −17 for Rb 4p. A shell may have gaps between its marks, so its centre is a mean and needn't be a level. Weight in a distant band can pull a mark far out, and the centre too.", "The U lowers the filled states of the shell that it acts on and raises the empty ones, so these figures depend on its size.", "The shares of the highest filled and the lowest empty state are means over any states that are degenerate with them. Those within 0.3 eV can differ, since a flatter band nearby can outweigh that state.", "The rest of the states lies in shells that aren't named, such as most elements' outer s, or in no orbital, as between the atoms. Most metals' empty p shells aren't projected on, so their neighbours' counts and shares take in part of that weight.", "These states are calculated without spin–orbit coupling, which would split Rb 4p.", "The remaining notes are on the crystal's structure and ground state.", "In our tests on oxides, the gap in r²SCAN with a U missed measured ones by 0.5 eV on average, and was about as often too wide as too narrow.", "r²SCAN+U can choose the wrong magnetic order, or give one to a crystal that really has none."], "caution": "Some of these results are doubtful; see the notes after them.", "structure": {"cell": {"a": 20.886, "b": 5.194, "c": 13.706, "beta": 119.04}, "sites": [["Rb", "4a", 0, 0, 0], ["Na", "8f", 0.2205, 0.0362, 0.1521], ["Fe", "4e", 0, 0.5579, 0.25], ["Fe", "8f", 0.1533, 0.0087, 0.8417], ["P", "8f", 0.118, 0.4859, 0.6721], ["P", "8f", 0.1585, 0.4766, 0.4925], ["O", "8f", 0.0392, 0.5008, 0.6477], ["O", "8f", 0.1072, 0.4666, 0.0487], ["O", "8f", 0.1194, 0.3728, 0.8837], ["O", "8f", 0.1511, 0.2179, 0.7081], ["O", "8f", 0.1571, 0.1861, 0.4746], ["O", "8f", 0.1684, 0.3034, 0.247], ["O", "8f", 0.2329, 0.4194, 0.0747], ["Cl", "4e", 0, 0.0363, 0.25]], "relaxed_in": "r²SCAN+U (U = 2.5 eV on Fe)", "starting_structure": "a measured one from the Crystallography Open Database"}, "values": {"filled_shells": {"Rb 4p": {"electrons_per_atom": 6.0, "centre_eV": -10.32, "lower_mark_eV": -10.4, "upper_mark_eV": -10.2}, "Fe 3d": {"electrons_per_atom": 6.2, "centre_eV": -3.25, "lower_mark_eV": -5.9, "upper_mark_eV": -0.3}, "P 3p": {"electrons_per_atom": 1.1, "centre_eV": -6.81, "lower_mark_eV": -10.2, "upper_mark_eV": -3.9}, "O 2p": {"electrons_per_atom": 5.1, "centre_eV": -4.48, "lower_mark_eV": -8.0, "upper_mark_eV": -2.2}, "Cl 3p": {"electrons_per_atom": 5.7, "centre_eV": -3.16, "lower_mark_eV": -5.0, "upper_mark_eV": -1.8}}, "shares_within_0.3_eV_of_the_valence_band_top_percent": {"Fe 3d": 91, "O 2p": 6, "Cl 3p": 1, "the rest": 1}, "shares_within_0.3_eV_of_the_conduction_band_bottom_percent": {"Fe 3d": 92, "O 2p": 3, "P 3p": 1, "the rest": 4}, "shares_of_the_highest_filled_state_percent": {"Fe 3d": 90, "O 2p": 8, "Cl 3p": 1, "the rest": 1}, "shares_of_the_lowest_empty_state_percent": {"Fe 3d": 64, "O 2p": 2, "P 3p": 1, "Cl 3p": 1, "the rest": 32}}, "ground_state": {"method": "r²SCAN+U", "program": "our DFT code", "energy_above_hull_meV_per_atom": 0, "magnetic_order": "antiferromagnetic"}, "notes_on_the_results": {"notes": ["What a shell has below the lowest energy that is counted, as in the 2s bands of N, O and F, is left out, so its count can be short. That limit may run through a band here, so the marks and centres of P 3p may depend on it.", "The highest energy at which Rb 4p holds most of the states is −10.21 eV, and the next band begins 1.05 eV above that.", "The remaining notes are on the crystal's structure and ground state.", "The electrons with a U may settle in several states, and this is the lowest that a search found in this cell."]}, "run_times": {"this_property": ["Our DFT code, r²SCAN+U single point with density of states (100 atoms, 3×3×3 k-mesh, 180-point k-mesh for the density of states, spin-polarised): 46 min on 16 vCPUs (AMD EPYC)."]}}